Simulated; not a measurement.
{"formula": "La3Ni2Pt2Ge4", "space_group": "Immm", "property": "plasma frequency and Fermi velocity", "method": {"name": "r²SCAN", "program": "The DFT code and BoltzTraP2 26.3.1", "known_error": "In our tests on 28 metals, its plasma frequencies missed the measured ones by 13% in the median and were mostly too high, most of all in the magnets Fe and FeSn, at 1.7 and 2.6 times the measured."}, "notes": ["BoltzTraP2 interpolated the bands from 410 irreducible k-points. The sums over the Fermi surface are at 300 K, without spin–orbit coupling. The plasma frequency is Drude's, unscreened. All electrons are taken to have one mean free path λ, which isn't calculated. Correlations that make electrons heavier are left out."], "structure": {"cell": {"a": 4.203, "b": 4.325, "c": 24.58}, "sites": [["La", "2a", 0, 0, 0], ["La", "4j", 0.5, 0, 0.3479], ["Ni", "4i", 0, 0, 0.2493], ["Pt", "4j", 0.5, 0, 0.1009], ["Ge", "4i", 0, 0, 0.4489], ["Ge", "4j", 0.5, 0, 0.2042]], "relaxed_in": "r²SCAN", "starting_structure": "a calculated one from the Open Quantum Materials Database"}, "values": {"plasma_frequency_eV": 3.28, "rms_fermi_velocity_1e5_m_per_s": 3.3, "resistivity_times_mean_free_path_1e-16_ohm_m2": 16.8, "lowest_plasma_frequency_eV": 2.47, "highest_plasma_frequency_eV": 3.82, "resistivity_times_mean_free_path_along_best_axis_1e-16_ohm_m2": 12.2, "resistivity_times_mean_free_path_along_worst_axis_1e-16_ohm_m2": 29.8}, "ground_state": {"method": "r²SCAN", "program": "dft", "energy_above_hull_meV_per_atom": 9, "magnetic_order": "none"}, "notes_on_the_results": {"notes": ["The plasma frequency is 3.82 eV along a, 3.40 along b and 2.47 along c, with a root mean square of 3.28. On their own k-mesh, these sums have 0.77 states per eV and atom at the Fermi level.", "The resistivity times λ is 12.2 × 10⁻¹⁶ Ω m² along a, 15.9 along b and 29.8 along c, with a harmonic mean of 16.8."]}, "run_times": {"this_property": ["r²SCAN single point with band energies, 5 runs (11 atoms, 200 k-points): from 12 s (bands at 75 k-points) to 30 s (bands at 320 k-points) on 16 vCPUs (AMD EPYC), summing to 1.8 min.", "BoltzTraP2, band interpolation and Boltzmann transport, 3 runs (11 atoms, 8 bands): from 5 s (75 irreducible k-points) to 6 s (410 irreducible k-points) on 4 vCPUs (AMD EPYC), summing to 16 s.", "Together these used 30 vCPU-minutes."]}}